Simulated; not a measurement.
{"formula": "AgTiPS5", "space_group": "P-1", "property": "spin–orbit splittings at the band edges", "method": {"name": "r²SCAN with spin–orbit coupling", "program": "dft", "known_error": "In our tests on 11 semiconductors with no atom heavier than tellurium, r²SCAN's split-off energies were typically 5% under the measured ones (in Carrier and Wei, arXiv:cond-mat/0403409), while its gaps are usually too narrow, and its spin splittings have had only one test against measurement (Sakano et al., arXiv:1205.3005)."}, "notes": ["The bands, and so the gap, were made self-consistent with spin–orbit coupling, with no atom moved.", "The crystal has an inversion, which with time reversal keeps every level twofold, so no band's spins are split.", "Coordinates of k are in the reciprocal axes of the conventional cell.", "The remaining notes are on the crystal's structure and ground state.", "r²SCAN+rVV10 puts Cu's and Ag's filled d levels too high, so such a compound's gap is typically 0.6 to 1.1 eV too narrow, and can close."], "values": {"r²SCAN_gap_without_the_coupling_eV": 0.92, "r²SCAN_gap_with_the_coupling_eV": 0.92, "valence_top_at": "near k = (0.42, 0, −0.42)", "conduction_bottom_at": "zone-boundary point k = (0, 0, 0.5)", "valence_spin_splitting_meV": 0, "valence_spin_splitting_coefficient_α_eV_Å": 0, "conduction_spin_splitting_meV": 0, "conduction_spin_splitting_coefficient_α_eV_Å": 0}, "structure": {"cell": {"a": 7.165, "b": 6.965, "c": 15.12, "alpha": 78.57, "beta": 89.7, "gamma": 77.27}, "sites": [["Ag", "2i", 0.0471, 0.2824, 0.3679], ["Ag", "2i", 0.4467, 0.7542, 0.8471], ["Ti", "2i", 0.2258, 0.4987, 0.5], ["Ti", "2i", 0.2731, 0.5024, -0.0002], ["P", "2i", 0.0648, 0.2019, 0.1395], ["P", "2i", 0.461, 0.6693, 0.6352], ["S", "2i", 0.0024, 0.4855, 0.8853], ["S", "2i", 0.0517, 0.2484, 0.5393], ["S", "2i", 0.0986, 0.0426, 0.2637], ["S", "2i", 0.1486, 0.859, 0.9355], ["S", "2i", 0.273, 0.5259, 0.3375], ["S", "2i", 0.2813, 0.4701, 0.6635], ["S", "2i", 0.3037, 0.1447, 0.0621], ["S", "2i", 0.4111, 0.9104, 0.6885], ["S", "2i", 0.4426, 0.7535, 0.4961], ["S", "2i", 0.4749, 0.6143, 0.0899]], "relaxed_in": "r²SCAN+rVV10", "starting_structure": "a guess, made by putting other elements into another crystal's structure, and relaxing or resizing it with learned potentials"}, "ground_state": {"method": "r²SCAN+rVV10", "program": "dft", "energy_above_hull_meV_per_atom": 9, "magnetic_order": "none"}, "notes_on_the_results": {"notes": ["Without the coupling, neither edge is a threefold level that lies clear of the other bands, so no split-off energy is given."]}, "run_times": {"this_property": ["r²SCAN single point, 2 runs (32 atoms): 13 s (18 k-points) and 24 s (60 k-points) on 16 vCPUs (AMD EPYC).", "r²SCAN single point with band energies, 2 runs (32 atoms, 40 k-points): 30 s (bands at 29 k-points) and 41 s (bands at 111 k-points) on 16 vCPUs (AMD EPYC).", "r²SCAN+SOC single point with band energies (32 atoms, 24 k-points, with a search for the band edges over many further k-points): 39 s on 16 vCPUs (AMD EPYC).", "Together these used 39 vCPU-minutes."]}}